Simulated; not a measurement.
{"formula": "Pt3Zn", "space_group": "Pm-3m", "property": "phonon spectrum", "method": {"name": "harmonic phonons by finite displacements in r²SCAN", "program": "The DFT code for the forces and phonopy 4.13 for the interpolation, with our own scripts for the force constants and sums", "known_error": "In our tests on crystals that r²SCAN makes metals without moments, the entropy at 298 K was typically 2% from the measured one and at worst 13% too low (13 crystals), the highest optical frequency at Γ, without any longitudinal shift, typically 4% and at worst 14% (14), and the zone's boundary wasn't tested."}, "notes": ["The force constants are from frozen waves at 5 distinct wavevectors, on a superlattice that is at least 11 Å across.", "The electrons are smeared by 0.15 eV, which weakens any anomaly that comes from the Fermi surface.", "The sums over the modes are given whether or not the crystal survives to each temperature, and leave out anharmonicity, thermal expansion and the electrons' part.", "The k-points can move a metal's low modes far: in our tests a denser mesh raised one by half in one metal, and made a large imaginary one real in another.", "An instability that the Fermi surface causes between the calculated wavevectors could be missed, as could a weak one to a uniform strain.", "The Debye temperature is that of a Debye spectrum with the same mean frequency, and can lie far from the usual one, which rests on the sound waves.", "The dispersion's lines are in the reciprocal axes of the conventional cell, and run from Γ up to the wave that doubles the primitive cell. A point with * is interpolated, which is least sure for the lowest branches, and can make a real mode imaginary.", "The values leave out spin–orbit coupling."], "values": {"has_imaginary_modes": false, "highest_frequency_cm-1": 216, "optical_frequencies_at_gamma_cm-1": [109, 109, 109, 131, 131, 131, 194, 194, 194], "frequencies_at_zone_boundary_cm-1": {"M": [49, 88, 88, 101, 101, 105, 140, 145, 152, 169, 169, 187], "R": [57, 57, 57, 102, 102, 102, 103, 103, 190, 190, 190, 216], "X": [65, 65, 85, 85, 104, 121, 137, 152, 152, 168, 168, 170]}, "dispersion_cm-1": {"(ζ, 0, 0)": {"ζ = 0": [0, 0, 0, 109, 109, 109, 131, 131, 131, 194, 194, 194], "ζ = 1/8*": [18, 18, 39, 107, 107, 108, 133, 133, 133, 191, 191, 192], "ζ = 1/4*": [36, 36, 76, 102, 102, 106, 136, 138, 138, 184, 184, 185], "ζ = 3/8*": [54, 54, 93, 93, 104, 106, 139, 146, 146, 175, 175, 176], "ζ = 1/2": [65, 65, 85, 85, 104, 121, 137, 152, 152, 168, 168, 170]}, "(ζ, ζ, 0)": {"ζ = 0": [0, 0, 0, 109, 109, 109, 131, 131, 131, 194, 194, 194], "ζ = 1/8*": [19, 25, 57, 104, 107, 110, 130, 133, 137, 188, 189, 191], "ζ = 1/4*": [40, 54, 90, 94, 103, 118, 126, 138, 152, 174, 177, 184], "ζ = 3/8*": [53, 80, 83, 93, 101, 115, 142, 144, 155, 164, 170, 184], "ζ = 1/2": [49, 88, 88, 101, 101, 105, 140, 145, 152, 169, 169, 187]}, "(ζ, ζ, ζ)": {"ζ = 0": [0, 0, 0, 109, 109, 109, 131, 131, 131, 194, 194, 194], "ζ = 1/8*": [25, 25, 70, 100, 109, 109, 132, 132, 140, 186, 186, 190], "ζ = 1/4": [49, 49, 80, 107, 107, 116, 128, 128, 155, 175, 175, 192], "ζ = 3/8*": [60, 60, 63, 103, 103, 110, 110, 112, 180, 183, 183, 208], "ζ = 1/2": [57, 57, 57, 102, 102, 102, 103, 103, 190, 190, 190, 216]}}, "density_of_states": {"bin_width_cm-1": 20, "percent_of_modes": [0, 2, 8, 11, 10, 18, 13, 10, 17, 10, 1]}, "mean_frequency_cm-1": 122, "mean_frequency_by_element_cm-1": {"Pt": 115, "Zn": 144}, "debye_temperature_of_the_mean_frequency_K": 234, "widest_gap_cm-1": 0, "zero_point_energy_meV_per_atom": 22.7, "vibrational_free_energy_meV_per_atom": {"50 K": 22, "100 K": 16, "200 K": -9, "298 K": -46, "600 K": -203, "1000 K": -471}, "vibrational_entropy_J_per_K_mol_atoms": {"50 K": 5.7, "100 K": 16.2, "200 K": 31.1, "298 K": 40.6, "600 K": 57.8, "1000 K": 70.4}, "isochoric_heat_capacity_J_per_K_mol_atoms": {"50 K": 10.7, "100 K": 19.1, "200 K": 23.2, "298 K": 24.1, "600 K": 24.7, "1000 K": 24.9}, "isochoric_specific_heat_at_298_K_J_per_g_K": 0.148, "mean_on_site_force_constant_N_per_m": {"Pt": 176, "Zn": 84}, "rms_displacement_along_one_axis_at_298_K_Å": {"Pt": 0.077, "Zn": 0.09}, "rms_displacement_along_one_axis_at_0_K_Å": {"Pt": 0.031, "Zn": 0.044}}, "structure": {"cell": {"a": 3.895}, "sites": [["Pt", "3c", 0, 0.5, 0.5], ["Zn", "1a", 0, 0, 0]], "relaxed_in": "r²SCAN", "starting_structure": "a measured one from the Crystallography Open Database"}, "ground_state": {"method": "r²SCAN", "program": "dft", "energy_above_hull_meV_per_atom": 0, "magnetic_order": "none"}, "notes_on_the_results": {"notes": ["The zone's boundary is listed only where a wave doubles the cell. The softest mode there has 100% of its kinetic energy on Pt. Pt moves furthest.", "The spectrum has no gap wider than 6 cm⁻¹."]}, "run_times": {"this_property": ["r²SCAN single point (4 atoms, 3,456 k-points): 8 s on 4 vCPUs (AMD EPYC).", "r²SCAN single point, 8 runs: from 27 s (4 atoms, 3,456 k-points) to 2.0 min (16 atoms, 864 k-points) on 16 vCPUs (AMD EPYC), summing to 7.4 min.", "phonopy, phonon spectrum and thermal properties from given force constants (4 atoms): 2 s on 4 vCPUs (AMD EPYC).", "phonopy, phonon density of states from given force constants (4 atoms): 2 s on 4 vCPUs (AMD EPYC).", "phonopy, phonon dispersion from given force constants (4 atoms): 2 s on 4 vCPUs (AMD EPYC).", "Together these used 2.0 vCPU-hours."]}}